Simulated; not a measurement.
{"material": "amorphous Ge₂₅Sb₅Te₅₃S₁₇", "nominal_atomic_percent": {"Ge": 25.0, "S": 17.0, "Sb": 5.0, "Te": 53.0}, "how_its_cells_were_made": "A learned potential (a NEP) cooled 6 melts of about 100 atoms (starting temperature 1200 K) at 0.7 K/ps, under 0.3 GPa, and another, PET-MAD, annealed them. VASP, in r²SCAN+rVV10 without spin, then relaxed each glass's atoms and volume at 0 K. The melts were cooled under a load, which was chosen to bring six trial glasses near their measured densities. So fast a quench leaves more disorder than a real glass has, and the composition may really crystallise or unmix.", "cells": 6, "density": {"method": "The volume that VASP's r²SCAN+rVV10 gave after the learned potential's quench.", "known_error": "It was about 4% under the measured density in 32 chalcogenide glasses and films.", "g_per_cm3": 4.94}, "thermal_conductivity": {"method": "Calculated by the harmonic theory of Allen and Feldman, in r²SCAN+rVV10 without spin, by our plane-wave PAW DFT code. That relaxed each cell's atoms again at its volume, to 0.003 eV/Å, and found its force constants by perturbation theory, at 300 eV and Γ. They were interpolated to 4×4×4 wavevectors, with the long-ranged forces of the Born charges. Those forces are left out in cells 5 and 6, where the filled and empty levels at that k-point, which may be a defect's, lie within 0.5 eV, and the levels there are smeared by 0.05 eV. A mode's diffusivity sums its couplings to the others by the heat flux, and we gave that sum's delta function a Gaussian's standard deviation of 0.33 to 0.37 meV, which is four spacings of the lower half of the modes. The modes have Bose–Einstein statistics, and the structure is frozen at every temperature. Anharmonicity, the long free paths of sound waves, any electrons' heat and a film's interfaces are left out.", "known_error": "It usually reads low, and it failed its check on changes. For about 35 chalcogenide glasses and films at room temperature, it gave a median of about 0.75 of the measured value, and 0.6 to 1.15 for eight in ten. Most bulk selenides read about 0.7, as did Ge₂Sb₂Te₅, the best-measured film, while one laboratory's films and two Te-rich glasses mostly read high. It followed the changes among bulk Ge–Ga–Se glasses, but among like tellurides it did worse than assuming none. Other temperatures are unchecked, and many such glasses soften or crystallise below 600 K.", "numerical_tests": "In tests on about ten chalcogenide cells, another k-point moved the value at 300 K by up to 4%, and the recommended 500 eV by about 1% at most. Leaving out the Born charges' forces lowered it by 2 to 6%. VASP's force constants, with our own sum, gave 7% more in one cell. Twice the atoms moved GeSe₂'s by −1 ± 3%.", "at_300_k_w_per_m_k": 0.127, "its_standard_error_over_the_cells": 0.003, "by_cell_at_300_k_w_per_m_k": {"1": 0.122, "2": 0.124, "3": 0.128, "4": 0.12, "5": 0.126, "6": 0.139}, "thermal_diffusivity_at_300_k_mm2_per_s": 0.105, "by_temperature_w_per_m_k": {"100 K": 0.118, "150 K": 0.123, "200 K": 0.125, "250 K": 0.126, "300 K": 0.127, "400 K": 0.127, "500 K": 0.127, "600 K": 0.128}}, "minimum_thermal_conductivity": {"method": "Cahill and Pohl's formula, for comparison, with the speeds of sound from Voigt's averages of VASP's r²SCAN+rVV10 elastic constants. For those a learned potential proposed how the ions follow a strain.", "known_error": "It reads high. For about 35 chalcogenides, the value at 300 K was a median 1.3 times the measured one, and 1.1 to 2.1 for eight in ten. Such cells' Young's moduli average about 14% under the measured ones, so the speeds are probably a little low.", "longitudinal_and_transverse_speeds_km_per_s": [2.32, 1.28], "at_300_k_w_per_m_k": 0.26, "at_high_temperature_w_per_m_k": 0.27}, "thermodynamics": {"method": "Our harmonic sums over the same r²SCAN+rVV10 modes of our DFT code, at constant volume.", "known_error": "They weren't checked against measurements. They leave out anharmonicity, expansion, the glass transition and the configurational entropy.", "heat_capacity_j_per_g_k": {"100 K": 0.187, "150 K": 0.216, "200 K": 0.231, "250 K": 0.239, "300 K": 0.244, "400 K": 0.249, "500 K": 0.252, "600 K": 0.253}, "vibrational_entropy_at_300_k_j_per_k_and_mole_of_atoms": 43.7, "zero_point_energy_mev_per_atom": 24.9}, "vibrations": {"method": "Our sums over the same harmonic r²SCAN+rVV10 modes and Allen–Feldman diffusivities of our DFT code, with the cells pooled. A participation ratio is 1 where all atoms share a mode's energy equally.", "known_error": "They weren't checked against measurements. In four cells of various glasses, VASP's wavenumbers agreed within about 5 cm⁻¹ (root mean square). So small a cell describes the lowest band poorly, and overstates a localised mode's participation ratio.", "columns": ["per cent of the modes", "their mean diffusivity in mm²/s", "per cent of the conductivity at 300 K", "their mean participation ratio at Γ", "per cent of the infrared intensity at Γ, by the Born charges of cells 1, 2, 3 and 4"], "by_wavenumber_per_cm": {"0 to 50": [19.1, 0.269, 51.5, 0.38, 4.0], "50 to 100": [29.2, 0.127, 36.9, 0.38, 12.8], "100 to 150": [16.3, 0.043, 6.8, 0.19, 14.4], "150 to 200": [13.0, 0.02, 2.4, 0.13, 9.7], "200 to 250": [10.4, 0.016, 1.5, 0.07, 12.5], "250 to 300": [2.6, 0.007, 0.2, 0.03, 8.5], "300 to 350": [4.0, 0.01, 0.3, 0.04, 18.0], "350 to 400": [4.8, 0.01, 0.4, 0.05, 18.4], "400 to 450": [0.6, 0.001, 0.0, 0.03, 1.7]}}, "dielectric_response": {"method": "Perturbation theory in r²SCAN+rVV10 by our DFT code, on one shifted k-point, with the ions' part from the harmonic modes at Γ. One soft mode can dominate that part in a cell, so these are medians over cells 1, 2, 3 and 4.", "known_error": "These weren't checked against measurements, and defect levels in a quenched cell's gap can inflate them. In 99 chalcogenide cells the electronic constant was a median 6% above that of a method in VASP, and the static one 9%. In cells 1, 2, 3 and 4, the program warned that the k-points may be too few for this response.", "electronic_dielectric_constant": 12.8, "static_dielectric_constant": 23.9, "mean_born_charges_e": {"Ge": 2.31, "S": -2.07, "Sb": 2.78, "Te": -0.68}}, "run_times": ["r²SCAN+rVV10 relaxation, perturbation theory with a field and Allen–Feldman sums in our DFT code, 4 runs (98 to 102 atoms): 1,041 to 2,906 s each on 16 vCPUs (AMD EPYC).", "r²SCAN+rVV10 relaxation, perturbation theory and Allen–Feldman sums in our DFT code, 2 runs (98 to 102 atoms): 848 to 2,591 s each on 16 vCPUs (AMD EPYC)."]}